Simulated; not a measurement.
{"formula": "Rb3CeSc2Se6", "space_group": "C2/m", "property": "refractive index and optical absorption", "method": {"name": "r²SCAN+rVV10 by independent particles, moved to HSE06's gap, without excitons, local fields, phonons or spin–orbit coupling", "program": "dft", "known_error": "We have no test on magnets, and in our tests on 54 other crystals with direct gaps over 1.2 eV, it missed the refractive index measured below the gap by 3% on average."}, "notes": ["Spin–orbit coupling, which is left out, splits a partly filled f shell, and may change the gap and this spectrum markedly.", "The onsets share the error of HSE06's gap. We have no test on such magnets, and in our tests on 44 magnetic insulators of 3d metals HSE06 missed the measured gap by 0.7 eV on average.", "Coordinates of k are in the reciprocal axes of the conventional cell.", "The remaining notes are on the crystal's structure and ground state.", "r²SCAN leaves the 4f electron of trivalent Ce at the Fermi level, which can make an insulator a metal. A partly filled 4f shell has several states in r²SCAN, and a calculation can end in one that is up to 0.1 eV per atom above the lowest.", "Beside the open 4f shell of trivalent Ce, Eu or Yb, the gap in r²SCAN+rVV10 usually opens at the 4f levels, and was 4 to 8 times too narrow in our tests on five oxides.", "r²SCAN+rVV10 can choose the wrong magnetic order, or give one to a crystal that really has none."], "caution": "Some of these results are doubtful; see the notes after them.", "values": {"refractive_index_at_long_wavelengths": 2.13, "electronic_permittivity": 4.53, "refractive_index_at_589_nm": 2.2, "refractive_index_at_589_nm_by_polarisation": {"perpendicular to the ab plane": 2.12, "along b": 2.24, "along a": 2.24}, "birefringence_at_long_wavelengths": 0.103, "birefringence_at_589_nm": 0.124, "abbe_number": null, "onset_of_direct_absorption_at_1_per_μm_eV": 3.07, "onset_above_band_gap_eV": 0.54, "onset_of_direct_absorption_at_10_per_μm_eV": 4.97, "direct_absorption_at_589_nm_per_μm": 0, "efficiency_of_an_ideal_solar_cell_0.5_μm_thick_by_direct_absorption_percent": 2.6}, "structure": {"cell": {"a": 7.158, "b": 12.396, "c": 8.219, "beta": 106.94}, "sites": [["Rb", "2a", 0, 0, 0], ["Rb", "4g", 0, 0.3387, 0], ["Ce", "2d", 0, 0.5, 0.5], ["Sc", "4h", 0, 0.1672, 0.5], ["Se", "4i", 0.209, 0, 0.6908], ["Se", "8j", 0.2419, 0.3226, 0.693]], "relaxed_in": "r²SCAN+rVV10", "starting_structure": "a calculated one from the Alexandria database"}, "ground_state": {"method": "r²SCAN+rVV10", "program": "dft", "energy_above_hull_meV_per_atom": 18, "magnetic_order": "ferromagnetic", "kind_of_order_is_decided_in_this_method": false}, "notes_on_the_results": {"notes": ["Every transition is moved up by 2.28 eV, which makes the least direct gap 2.88 eV, as in HSE06. The band gap in HSE06 is 2.53 eV, and without a phonon or the flip of a spin nothing is absorbed between the two.", "The transition across r²SCAN+rVV10's least direct gap, at the zone-boundary point k = (0, 1, 0), is weak: its Kane energy 2|p|²/m is 0.01 eV, as a mean over polarisations. The first transition at that point whose mean Kane energy is 1 eV or more lies 2.10 eV higher.", "Some polarisation reaches 1 per μm at 2.99 eV, but from 3.84 to 4.77 eV none does, and only at 4.79 eV do they all. The first polarisation lies along b and the last along b, 0° apart. In between, the strongest absorption falls back to 0.01 per μm, at 4.32 eV.", "Up to 10 eV, the mean ε₂, smoothed by 0.1 eV, has peaks of 0.17 at 3.2 eV, 8.3 at 5.3 eV, 7.0 at 7.2 eV and 6.1 at 8.8 eV.", "The mean index rises by 0.0579 from 656 to 486 nm, for an Abbe number of 20.7, which doesn't count, since with the flip of a spin the crystal could absorb some of that light across its band gap.", "Sunlight (AM1.5G) offers 5.8 mA/cm² above the band gap of 2.53 eV, of which a film 500 nm thick on a mirror, with no reflection at its front, absorbs 1.3 by direct transitions. With only the radiative loss of a perfect absorber with that gap, a film's efficiency would be 2.6%. That is as uncertain as the absorption near the edge.", "The shift exceeds the gap that it corrects, so the strength of the absorption near the edge is uncertain. Where that absorption is strong, the index is uncertain too, even at long wavelengths. In a magnet one shift for all transitions is crude, and those within an ion's own shell, which colour many such crystals, are missing. r²SCAN+rVV10 misplaces the f levels of Ce, so the transitions from or to them are unreliable.", "A weaker band lies below the main absorption, and the onset at 1 per μm may be either's.", "The remaining notes are on the crystal's structure and ground state.", "The magnetic order is undecided, since the lowest states are too close to rank with confidence. The spins lie 7.2 Å or more apart and hardly couple, so they would be paramagnetic at all but the lowest temperatures."]}, "run_times": {"this_property": ["HSE06 single point with band energies (12 atoms, 3×3×3 k-mesh, bands at 5 k-points, spin-polarised): 4.8 min on 16 vCPUs (Intel Xeon).", "r²SCAN+rVV10 single point with independent-particle optics, 2 runs (12 atoms, 108 k-points, spin-polarised): 92 s (1 k-point for the optics, 42 empty bands) and 12 min (84 empty bands, k·p interpolation between the k-points) on 16 vCPUs (Intel Xeon).", "Together these used 4.8 vCPU-hours."]}}